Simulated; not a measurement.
{"step": "Al(CH3CH(CH2)CH3)3I* + Cu* → Al(CH3CH(CH2)CH3)2I* + Cu(CH3CH(CH2)CH3)*", "abbreviations": {"CH3CH(CH2)CH3": "isobutyl, C4H9"}, "face": "η₂-CuAl(001)", "about": "Part of a network of reactions for the thermal atomic layer deposition of CuAl on itself. The slab was cut from the crystal at rev-vdW-DF2's lattice (a = 12.064, b = 4.085, c = 6.914 Å), and is 11.3 Å thick, with its lowest 70% of atoms held and Al and Cu outermost. That cell is monoclinic, with β = 124.9°. In rev-vdW-DF2 it had the lowest surface energy of 43 endings of 6 low-index faces that aren't polar, each in its smallest cell, at chemical potentials midway between those of the film's equilibria with its two neighbouring solids. In rev-vdW-DF2's tests of this slab with Cl, CO and an adatom, a finer k-mesh than the energies' moved an energy of adsorption by up to 0.02 eV (1.6%), a wider cell (where the site was the same) by 0.01 eV (1.1%), and more held layers by 0.05 eV (3.6%), where the percentages are of those energies' mean size. The film is taken to be this form of the crystal, though it may grow in another, or be amorphous.", "method": "Plane-wave PAW DFT in our DFT code. rev-vdW-DF2 made the structures and vibrations, from starts that learned potentials proposed, and r²SCAN+rVV10, optB88-vdW and RPBE are single points on those structures. optB88-vdW is close kin to rev-vdW-DF2, so their agreement shows little, and RPBE has no dispersion, so it binds large fragments too weakly. A star marks what is adsorbed. Each fragment is alone in its cell on a clean face, where a film that grows is crowded and rough. Energies are electronic, with no zero-point energy unless they say so. The slab is Al72Cu66, with its lowest 96 atoms held, in a cell of 1.48 nm² by 32.5 Å, with a dipole correction. Its k-mesh is 2×2 shifted for structures and 3×3 shifted for energies, which are extrapolated from a Gaussian smearing of 0.2 eV. Each energy had a search for lower electronic states. rev-vdW-DF2's also tested for a magnet, and the other methods have spin only where it found one. Wavenumbers are with the slab held still, so by the reduced mass the stretch of a bond to one of its atoms is too low, by up to about half where that atom is much the lighter. Reactants and products are each at their lowest found, and apart, from runs that aren't among those timed here. Atoms count as bonded within 1.22 times the sum of their covalent radii plus 0.1 Å, and hollows of different stacking aren't told apart.", "search": "The learned potential PET-MAD began 18 scans and 40 guesses with the bonds half made, and refined the lowest, which it also tried at 24 other places. Another learned potential climbed from 32 copies of the lowest tops. DFT tried 4 of the lowest paths, and a lower one may exist. Moves between sites and conformers are taken to be faster than the step. One calculator jumped between all these structures, which is the likely cause of any warning on its trajectory's energy.", "known_errors": ["Against 15 barriers of small molecules on Ru, Rh, Ir and NiAl, derived from measurements (three are those of functionals that match molecular beams, one of them RPBE), the mean absolute error was 0.41 eV (46% of the mean size) in rev-vdW-DF2, 0.50 (55%) in r²SCAN+rVV10, 0.35 (39%) in optB88-vdW and 0.16 (18%) in RPBE. On average rev-vdW-DF2 put the 7 from the gas 0.56 eV (77%) too low, the 5 splittings on the surface 0.29 eV (31%) too low and the 3 recombinations 0.28 eV (22%) too high. In rev-vdW-DF2, 29 differences between them of over 0.2 eV (0.87 on average) were 58% off, and 86% had the right sign. So rev-vdW-DF2 missed our pass mark (0.2 eV and 25%, with differences under 50% off and 85% right in sign). RPBE met it. Trends between faces are barely tested. No measured case had a halogen, a precursor or a large ligand, or was on Mo or a silicide.", "In all 26 whole reactions that were checked against tabulated enthalpies (of metal halides, carbonyls and RuO₄), all four methods put the way from the gaseous precursor to the film too far uphill, by a mean 1.6 to 1.9 eV a molecule (47% to 57% of the mean size). Their spread doesn't show this error, and how it's shared among the steps is unknown.", "A random 162 steps were searched again on PET-MAD alone, about three times as hard and from another seed. In rev-vdW-DF2 its top was over 0.1 eV lower (about 14% of a typical barrier) in 24, and that much higher in 11. Only 10 of the lower ones were converged saddles that lead to the products, and those were at most 0.5 eV lower.", "As a test of the program alone, VASP made r²SCAN+rVV10 single points on the same structures for 1099 steps of smaller fragments without spin. Its barriers differed from our DFT code's by a mean 0.004 eV (0.6% of their mean size), and by at most 0.03."], "outcome": "The top is a saddle that was converged on DFT's forces, with a negative curvature along its mode. DFT relaxations from its two sides gave the structures before and after it. Those could stop at 0.05 eV/Å, so either may be a shelf and no true minimum. It's the highest point of a path of several stages, not all of which DFT followed. The reactants are still whole on both sides of this saddle, so it only changes how they're bound. This stage only stretches the bond past its limit, and the step then ends over a later saddle, 0.01 eV lower in rev-vdW-DF2.", "top_above_the_reactants_eV": {"rev-vdW-DF2": 0.43, "r²SCAN+rVV10": 0.36, "optB88-vdW": 0.43, "RPBE": 0.73, "range": "0.37 eV, 76% of their mean size (0.07 eV without RPBE)"}, "reaction_energy_eV": {"rev-vdW-DF2": -0.89, "r²SCAN+rVV10": -1.18, "optB88-vdW": -0.74, "RPBE": -0.63, "range": "0.55 eV, 64% of their mean size (0.44 eV without RPBE)", "signs": "agree"}, "rates": {"about": "By transition-state theory, at kT/h over the highest in free energy of the top and the two sides, with no tunnelling, diffusion or count of equivalent paths. Where two fragments meet, a constant is per site, and is to be multiplied by both coverages. The adsorbate's atoms vibrate harmonically on a rigid slab, with imaginary modes and those under 50 cm⁻¹ raised to that, which understates the entropy of what is loosely bound.", "°C": [200, 300, 400], "forward": {"rev-vdW-DF2_zero_point_change_to_the_top_eV": -0.02, "rev-vdW-DF2_prefactor_over_the_top_at_300_°C_per_s": "2.5e+12", "log10_rate_constant_per_s": {"rev-vdW-DF2": [8.1, 8.9, 9.4], "r²SCAN+rVV10": [8.8, 9.5, 9.9], "optB88-vdW": [8.1, 8.9, 9.4], "RPBE": [4.8, 6.2, 7.1], "range": [4.0, 3.3, 2.8], "range_without_RPBE": [0.7, 0.6, 0.5]}}, "backward": {"rev-vdW-DF2_zero_point_change_to_the_top_eV": -0.01, "rev-vdW-DF2_prefactor_over_the_top_at_300_°C_per_s": "3.0e+12", "log10_rate_constant_per_s": {"rev-vdW-DF2": [-1.5, 0.9, 2.7], "r²SCAN+rVV10": [-3.9, -1.0, 1.0], "optB88-vdW": [0.1, 2.2, 3.8], "RPBE": [-2.0, 0.5, 2.3], "range": [4.0, 3.2, 2.8], "range_without_RPBE": [4.0, 3.2, 2.8]}}}, "in_rev-vdW-DF2": {"apart": {"Al(CH3CH(CH2)CH3)3I*": "C to 1 Al; I to 1 Al", "Cu*": "Cu to 3 Al and 2 Cu", "Al(CH3CH(CH2)CH3)2I*": "Al to 1 Al and 1 Cu; C to 1 Al; I to 1 Al", "Cu(CH3CH(CH2)CH3)*": "Cu to 3 Al and 2 Cu; C to 1 Al"}, "along_the_path": {"before": {"eV_against_the_top_on_the_structures_mesh": -0.3, "parting_Al1–C15_Å": 2.02, "forming_C15–Cu42_Å": 3.64, "bonded": "I to 1 Al; Cu to 3 Al and 2 Cu"}, "top": {"eV_against_the_top_on_the_structures_mesh": 0.0, "parting_Al1–C15_Å": 2.29, "forming_C15–Cu42_Å": 3.19, "bonded": "C to 1 Al; I to 1 Al; Cu to 3 Al and 2 Cu"}, "after": {"eV_against_the_top_on_the_structures_mesh": -0.03, "parting_Al1–C15_Å": 2.58, "forming_C15–Cu42_Å": 3.11, "bonded": "C to 1 Al; I to 1 Al; Cu to 3 Al and 2 Cu"}}, "at_the_top": {"bonds_to_the_slab_Å": {"C15–Al(s)": [2.23], "I41–Al(s)": [2.84], "Cu42–Al(s)": [2.42, 2.42, 2.54], "Cu42–Cu(s)": [2.44, 2.6]}, "own_bonds_Å": {"Al1–C2": 1.98, "C2–C5": 1.54, "C5–C7": 1.53, "C5–C11": 1.53, "Al1–C15": 2.29, "C15–C18": 1.53, "C18–C20": 1.53, "C18–C24": 1.53, "Al1–C28": 1.98, "C28–C31": 1.54, "C31–C33": 1.53, "C31–C37": 1.53, "Al1–I41": 2.74}, "bader_charge_e": -1.57, "bader_charges_e": {"Al1": 2.18, "C2": -0.67, "C5": 0.08, "C7": 0.0, "C11": 0.02, "C15": -0.8, "C18": 0.09, "C20": 0.01, "C24": 0.02, "C28": -0.67, "C31": 0.09, "C33": 0.03, "C37": 0.01, "I41": -0.74, "Cu42": -0.73}, "work_function_eV": {"clean": 4.1, "with_it": 3.97}, "d_band_centre_of_the_bonded_atoms_when_clean_eV": -3.58, "largest_move_of_a_slab_atom_Å": 0.33, "wavenumbers_cm-1": "273i 26 32 37 39 56 60 62 70 75 81 82 90 100 118 124 129 138 144 154 160 165 172 205 231 241 247 248 268 282 285 326 354 365 373 381 389 406 429 439 588 607 613 629 664 791 806 810 843 873 892 898 901 927 930 939 939 941 948 995 1010 1050 1060 1095 1139 1143 1145 1162 1163 1165 1181 1190 1264 1282 1297 1301 1304 1309 1328 1335 1338 1346 1356 1361 1371 1385 1390 1421 1424 1429 1431 1432 1438 1443 1443 1445 1448 1449 1455 2648 2822 2877 2884 2886 2888 2895 2903 2905 2913 2918 2923 2925 2930 2954 2959 2973 2975 2983 2988 2990 2992 2994 2999 3000 3003 3021", "structure_Å": "Al1 0.00 0.00 4.18; C2 0.91 -1.68 4.70; H3 1.74 -1.38 5.38; H4 0.19 -2.20 5.35; C5 1.46 -2.67 3.64; H6 0.82 -2.62 2.73; C7 2.88 -2.30 3.21; H8 3.26 -3.01 2.45; H9 3.57 -2.36 4.06; H10 2.94 -1.28 2.80; C11 1.42 -4.12 4.13; H12 1.78 -4.81 3.35; H13 2.06 -4.24 5.02; H14 0.40 -4.42 4.40; C15 -1.48 -0.33 2.47; H16 -1.53 0.73 2.75; H17 -0.52 -0.77 2.17; C18 -2.65 -1.25 2.82; H19 -3.13 -1.57 1.86; C20 -3.74 -0.52 3.60; H21 -4.64 -1.15 3.69; H22 -4.04 0.41 3.09; H23 -3.39 -0.26 4.61; C24 -2.24 -2.56 3.51; H25 -1.44 -3.08 2.96; H26 -3.11 -3.24 3.56; H27 -1.89 -2.38 4.54; C28 -0.77 1.16 5.59; H29 -1.77 0.77 5.84; H30 -0.15 0.94 6.49; C31 -0.86 2.69 5.41; H32 0.16 3.07 5.21; C33 -1.37 3.36 6.69; H34 -0.73 3.12 7.55; H35 -2.39 3.03 6.92; H36 -1.39 4.46 6.58; C37 -1.74 3.08 4.22; H38 -1.86 4.17 4.15; H39 -2.75 2.64 4.31; H40 -1.30 2.75 3.26; I41 1.81 1.56 2.84; Cu42 -3.05 2.08 1.07; Al(s) -1.46 0.24 0.31; Al(s) 1.25 1.24 0.07; Cu(s) -2.79 2.02 -1.35; Al(s) -5.11 1.27 0.10; Cu(s) -0.77 2.68 -0.04; Al(s) -2.77 4.25 0.04"}}, "notes": ["Whatever has over nine atoms other than H is in a wider cell than the rest. Each energy is taken against its own cell's clean slab."], "run_times": ["a search for a fragment's poses with the learned potential PET-MAD (179 atoms): 2,064 s on 16 vCPUs (AMD EPYC).", "a search for a step's saddles with the learned potential PET-MAD (180 atoms): 3,296 s on 16 vCPUs (Intel Xeon).", "rev-vdW-DF2 search for a saddle and its ends in our DFT code, with the learned potential PET-MAD choosing the steps, 4 runs (180 atoms): 1,298 to 2,919 s each on 16 vCPUs (AMD EPYC, Intel Xeon).", "rev-vdW-DF2 relaxation of a slab in our DFT code (138 atoms): 83 s on 16 vCPUs (AMD EPYC).", "rev-vdW-DF2 single point on a slab in our DFT code, with a search for lower electronic states, 3 runs (138 to 180 atoms): 90 to 1,828 s each on 16 vCPUs (AMD EPYC, Intel Xeon).", "r²SCAN+rVV10 single point on a slab in our DFT code, with a search for lower electronic states, 2 runs (138 to 180 atoms): 339 to 875 s each on 16 vCPUs (AMD EPYC, Intel Xeon).", "optB88-vdW single point on a slab in our DFT code, with a search for lower electronic states, 2 runs (138 to 180 atoms): 104 to 152 s each on 16 vCPUs (AMD EPYC).", "RPBE single point on a slab in our DFT code, with a search for lower electronic states, 2 runs (138 to 180 atoms): 117 to 143 s each on 16 vCPUs (AMD EPYC, Intel Xeon).", "searches for saddles and their ends with a learned potential, and not DFT (180 atoms): 24 s on one shared H100.", "rev-vdW-DF2 force constants of an adsorbate by finite differences in our DFT code, 7 runs (180 atoms): 1,217 to 5,779 s each on 16 vCPUs (AMD EPYC, Intel Xeon)."]}